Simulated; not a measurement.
{"formula": "PrAsO4", "space_group": "I4_1/a", "property": "lattice thermal conductivity", "of": {"temperature_K": 600}, "method": {"name": "the phonons' Boltzmann equation with three-phonon, four-phonon and isotope scattering, and wave-like tunnelling between branches, on forces from r²SCAN", "program": "Our DFT code, phono3py 4.13 and FourPhonon 1.3, with our own scripts for the force constants", "known_error": "In our test of r²SCAN near 300 K on 44 crystals that are bonded in three dimensions, it lay typically 13% above single crystals' measured values and 50% above polycrystals', and one in ten was off by a factor of 2."}, "notes": ["The crystal is taken as perfectly ordered, and any mixing of its elements on one kind of site, as in a solid solution, would usually lower the conductivity, and greatly if their masses differ widely.", "The conductivity is a mean over directions, for the perfect lattice as it is at 0 K, whether or not that survives to this temperature.", "The force constants were fitted to the forces in 118 randomly displaced supercells, with Born charges found by perturbation theory in our DFT code with r²SCAN.", "The strongest bonds set the cubic forces' share, which says little of a loosely held atom.", "The carriers' medians are weighted by the heat that each mode carries, and that of the free path needn't be the product of the other two. These medians follow whichever modes still carry the heat, so more scattering can raise them.", "Branches are counted from the lowest at each wavevector.", "The phonons' mesh has 810 wavevectors, and a listed mode's share of the heat is that of all its equivalent wavevectors together. The modes nearest Γ also stand for the longer waves that the mesh misses, so their shares, and those of the lowest frequencies, depend on the mesh.", "Tunnelling between branches is in the conductivity, and is left out of the shares of the heat and of the medians.", "The 4f levels of Pr, which scatter phonons and hold heat in a real crystal, are left out.", "Wavevectors q are in the reciprocal axes of the conventional cell.", "Our tests of these vibrations against measurement had no crystal with a partly filled 4f shell in the core.", "The remaining notes are on the crystal's structure and ground state.", "Pr is calculated as trivalent, with its 4f electrons held in the core, so their moment and levels are left out. Its PAW file is pslibrary's, regenerated with an added f projector that was set by agreement with VASP.", "Pr's filled 4f level can really lie above the anions' bands, and narrow the gap greatly.", "The gap in r²SCAN is usually too narrow, unless a real 4f level lies inside it."], "values": {"conductivity_W_per_m_K": 4.2, "conductivity_by_axis_W_per_m_K": {"a": 4.5, "b": 4.5, "c": 3.4}, "isotopically_pure_conductivity_W_per_m_K": 4.2, "conductivity_in_100_nm_grains_W_per_m_K": 3.3, "conductivity_by_axis_within_one_100_nm_grain_W_per_m_K": {"a": 3.6, "b": 3.6, "c": 2.7}, "frequency_below_which_heat_is_carried_in_100_nm_grains_cm-1": {"50%": 84, "90%": 233}, "percent_of_heat_by_the_lowest_three_branches_in_100_nm_grains": 67, "lattice_thermal_diffusivity_mm2_per_s": 1.4, "isochoric_heat_capacity_MJ_per_m3_K": 2.91, "heat_carriers": {"median_free_path_nm": 18, "median_speed_km_per_s": 3.0, "median_lifetime_ps": 4.9, "percent_of_heat_capacity_that_carries_half_the_heat": 1.0}, "frequency_below_which_heat_is_carried_cm-1": {"50%": 72, "90%": 195}, "percent_of_heat_by_frequency_cm-1": {"0 to 50": 31, "50 to 100": 38, "100 to 150": 15, "150 to 200": 6, "200 to 250": 3, "250 to 300": 1, "300 to 350": 1, "over 350": 4}, "percent_of_heat_by_branch": {"1": 26, "2": 25, "3": 23, "4": 3, "5": 4, "6": 4, "7 to 36": 16}, "modes_that_carry_the_most_heat": [{"branch": 3, "at": "q = (1/9, 0, 0)", "equivalent_wavevectors": 4, "frequency_cm-1": 45, "speed_km_per_s": 6.3, "lifetime_ps": 17, "percent_of_heat": 4.9}, {"branch": 2, "at": "q = (1/9, 0, 0)", "equivalent_wavevectors": 4, "frequency_cm-1": 25, "speed_km_per_s": 4.5, "lifetime_ps": 29, "percent_of_heat": 4.1}, {"branch": 3, "at": "q = (1/9, 0, 1/5)", "equivalent_wavevectors": 8, "frequency_cm-1": 56, "speed_km_per_s": 6.0, "lifetime_ps": 8.3, "percent_of_heat": 3.3}, {"branch": 2, "at": "q = (1/9, 0, 1/5)", "equivalent_wavevectors": 8, "frequency_cm-1": 33, "speed_km_per_s": 3.7, "lifetime_ps": 16, "percent_of_heat": 2.5}, {"branch": 3, "at": "q = (0, 0, 1/5)", "equivalent_wavevectors": 2, "frequency_cm-1": 33, "speed_km_per_s": 5.8, "lifetime_ps": 28, "percent_of_heat": 2.4}, {"branch": 1, "at": "q = (1/9, 1/9, 0)", "equivalent_wavevectors": 4, "frequency_cm-1": 29, "speed_km_per_s": 3.8, "lifetime_ps": 28, "percent_of_heat": 2.4}, {"branch": 1, "at": "q = (1/9, 0, 1/5)", "equivalent_wavevectors": 8, "frequency_cm-1": 27, "speed_km_per_s": 2.9, "lifetime_ps": 23, "percent_of_heat": 2.2}, {"branch": 3, "at": "q = (1/9, 1/9, 1/5)", "equivalent_wavevectors": 8, "frequency_cm-1": 72, "speed_km_per_s": 5.8, "lifetime_ps": 5.7, "percent_of_heat": 1.9}], "heat_capacity_weighted_anharmonic_linewidth_percent_of_frequency": 2.6, "cubic_forces_at_classical_thermal_displacements_percent_of_harmonic": 20, "four_phonon_percent_of_heat_carrying_phonons_scattering": 6, "tunnelling_percent_of_conductivity": 9}, "structure": {"origin_choice": 2, "cell": {"a": 5.15, "c": 11.743}, "sites": [["Pr", "4a", 0, 0.25, 0.125], ["As", "4b", 0, 0.25, 0.625], ["O", "16f", 0.1324, 0.0049, 0.702]], "relaxed_in": "r²SCAN", "starting_structure": "a calculated one from the Materials Project"}, "ground_state": {"method": "r²SCAN", "program": "our DFT code", "energy_above_hull_meV_per_atom": 0, "magnetic_order_without_4f_moments": "none"}, "notes_on_the_results": {"notes": ["The conductivity would be 7% higher without four-phonon scattering, and unchanged in the relaxation-time approximation.", "Our own correction for the longest sound waves, which phono3py's mesh samples poorly, gives 11% of the conductivity.", "The grains' walls are taken to scatter every phonon. The conductivity in grains includes 0.39 W/(m K) of tunnelling, which was calculated again with the walls' scattering added to the modes' widths. The values by axis within one grain include tunnelling.", "Tunnelling isn't calculated again for the mean values without four-phonon scattering and with one isotope of each element, but is held at 0.39 W/(m K).", "By the fitted force constants, the lowest optical mode at Γ is 119 cm⁻¹, moving the atoms mostly perpendicular to c, with 82% of its kinetic energy on Pr; and the lowest mode of the waves that double the cell, at the zone-boundary point q = (0, 0, 1), is 79 cm⁻¹, moving the atoms mostly perpendicular to c, with 73% of its kinetic energy on Pr, 15% on As and 13% on O. A mode can be low because its atoms are heavy, so these shares needn't show which atom is held most loosely.", "A separate calculation of its harmonic spectrum, by frozen waves, found no imaginary mode at its own wavevectors."]}, "run_times": {"this_property": ["Drawing of randomly displaced supercells: 2 s on 4 vCPUs (AMD EPYC).", "Our DFT code, r²SCAN single point, 122 runs: from 8 s (36 atoms, 2×2×2 k-mesh) to 83 s (60 atoms, 6 k-points) on 4 vCPUs, summing to 50 min.", "Our DFT code, r²SCAN DFPT permittivity and Born charges with their ground state (12 atoms, 75 k-points): 95 s on 4 vCPUs (AMD EPYC 9R45).", "phono3py and FourPhonon, phonon Boltzmann transport with three-phonon scattering and randomly sampled four-phonon processes, after a fit of force constants to given forces (12 atoms, 810 three-phonon q-points): 3.5 min on 16 vCPUs (AMD EPYC).", "Together these used 4.3 vCPU-hours."]}}